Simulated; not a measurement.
{"formula": "DyFeO3", "space_group": "Pnma", "property": "the electronic and static permittivities, Born charges and optical vibrations at Γ", "method": {"name": "the dielectric response, starting from the crystal as relaxed in HSE06+D3", "program": "our DFT code", "run_in": "HSE06+D3", "as_run": ["Our DFT code calculated the response to a field and the vibrations at Γ by perturbation theory in HSE06+D3, for the relaxed crystal, in its magnetic order. The force constants come from a coarser k-mesh than usual, on which soft polar vibrations come out too soft."], "by_quantity": ["birefringence: HSE06+D3, of the electrons alone, at long wavelengths; in size", "refractive index: HSE06+D3, of the electrons alone, at long wavelengths"], "in_general": "Perturbation theory gives the electronic permittivity and, except in most magnets, the Born charges. Where it can't take the ground state's functional, another stands in. Harmonic vibrations give the ions' part. Against measurements, r²SCAN's electronic permittivity was typically 5% off (HSE06's 2%), at worst 31% high or 66% low, and the top frequency 3%. Across 120 crystals, r²SCAN's static permittivity was typically 4% off below 20, and 21% above. Our DFT code gives the electrons' response and force constants. A repeat uses VASP. Our own scripts take slopes where runs give only forces or Berry phases, impose symmetry and sum rules, find the modes, and apply Gonze and Lee's formulas.", "caveats": ["Our PAW files hold the 4f electrons of Dy in the core, as those of a trivalent ion, so its 4f moments and levels are left out unless a method treats that shell by name."]}, "notes": ["Our DFT code calculated the response to a field and the vibrations at Γ by perturbation theory in HSE06+D3, for the relaxed crystal, in its magnetic order. The force constants come from a coarser k-mesh than usual, on which soft polar vibrations come out too soft."], "values": {"electronic_permittivity": 4.99, "static_permittivity": 23.4, "refractive_index": 2.235, "birefringence": 0.051, "lowest_optical_vibration_at_Γ_in_cm⁻¹": 83, "highest_vibration_at_Γ_without_the_longitudinal_shift_in_cm⁻¹": 690, "highest_vibration_at_Γ_with_the_longitudinal_shift_in_cm⁻¹": 690}, "structure": {"cell": {"a": 5.552, "b": 7.541, "c": 5.229}, "sites": [["Dy", "4c", 0.0696, 0.25, 0.4806], ["Fe", "4a", 0, 0, 0], ["O", "4c", 0.461, 0.25, 0.6115], ["O", "8d", 0.1956, 0.5572, 0.6926]], "relaxed_in": "HSE06+D3", "starting_structure": "a measured one from the Crystallography Open Database"}, "notes_on_the_results": {"notes": ["Electronic permittivity ε∞, with the ions held: 5.11 along a, 4.88 along b and 4.99 along c, with a mean of 4.99. Well below the gap and above the vibrations, the mean gives a refractive index of 2.235, and the birefringence is 0.051.", "Born charges in e, as means over directions: Dy +3.84, Fe +4.00, O1 −2.62 (principal values −3.21, −2.74 and −1.93), O2 −2.61 (principal values −3.34, −2.34 and −2.14).", "Static permittivity, with the ions free and the cell held: 21.9 along a, 24.3 along b and 24.1 along c, with a mean of 23.4. Of the 18.4 that the ions add to the mean, 2.83 comes from the vibration at 259 cm⁻¹ (kinetic energy 64% Fe and 34% O), 2.65 from that at 327 cm⁻¹ (55% Fe and 44% O) and 2.58 from that at 163 cm⁻¹ (45% O, 32% Dy and 23% Fe). The polar vibrations' mean frequency, weighted by what each adds and taken over inverse squares, is 238 cm⁻¹.", "Optical vibrations at Γ, without the longitudinal shift, run from 83 to 690 cm⁻¹, and number 57. The lowest one's kinetic energy is 81% Dy and 11% O, and the highest one's 100% O. With the field that a long polar wave brings, the polar vibrations reach 678 cm⁻¹ at most, so the highest frequency is still the 690 of one that isn't polar."]}, "run_times": {"this_calculation": ["Our DFT code, HSE06+D3 DFPT Γ-point phonons with their ground state (20 atoms, 24 k-points, spin-polarised): 37 min on 32 vCPUs (AMD EPYC).", "Our DFT code, HSE06 single point (20 atoms, 24 k-points, spin-polarised): 2.2 min on 16 vCPUs (Intel Xeon).", "Our DFT code, HSE06 DFPT permittivity and Born charges with their ground state (20 atoms, 24 k-points, spin-polarised): 8.6 min on 32 vCPUs (Intel Xeon).", "Together these used 25 vCPU-hours."]}}